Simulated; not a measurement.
{"formula": "ScMoO4", "space_group": "Pbcn", "property": "phonon spectrum", "method": {"name": "harmonic phonons by finite displacements in r²SCAN+U", "program": "The DFT code for the forces and phonopy 4.13 for the interpolation, with our own scripts for the force constants and sums", "known_error": "In our tests of r²SCAN on magnetic insulators, mostly with a U, the highest optical frequency at Γ, without any longitudinal shift, was typically 1% from the measured one and at worst 35% (17 crystals), and the entropy, which lacks the spins' part, up to 22% too low (4)."}, "notes": ["The force constants are from frozen waves at 10 distinct wavevectors, on a superlattice that is at least 14 Å across.", "The LO–TO splitting is from Born charges and ε∞ found by perturbation theory with PBEsol+U, on the crystal as relaxed in PBEsol+U, with a U of 4.38 eV on Mo, so the longitudinal modes and the highest frequency are less sure than the rest.", "The optical frequencies at Γ are without the shift of the longitudinal modes.", "The sums over the modes are given whether or not the crystal survives to each temperature, and leave out anharmonicity, thermal expansion and the spins' part.", "An instability between the calculated wavevectors could be missed, as could a weak one to a uniform strain.", "The Debye temperature is that of a Debye spectrum with the same mean frequency, and can lie far from the usual one, which rests on the sound waves.", "The dispersion's lines are in the reciprocal axes of the conventional cell, and run from Γ up to the wave that doubles the primitive cell. A point with * is interpolated, which is least sure for the lowest branches, and can make a real mode imaginary. At ζ = 0 the longitudinal modes have their shift for that direction.", "Wavevectors q are in the reciprocal axes of the conventional cell.", "The remaining notes are on the crystal's structure and ground state.", "The gap in r²SCAN+U may be too narrow, but a U on Mo or W can also open a gap in a crystal that is really a metal.", "r²SCAN+U can choose the wrong magnetic order, or give one to a crystal that really has none.", "A U can give moments to a compound with one d electron that really has none, as it does the metal SrVO₃, and VO₂, whose ions really pair."], "values": {"has_imaginary_modes": false, "highest_frequency_cm-1": 783, "optical_frequencies_at_gamma_cm-1": [96, 101, 120, 127, 136, 149, 159, 170, 185, 188, 197, 206, 210, 218, 222, 223, 234, 234, 242, 255, 256, 266, 266, 272, 281, 287, 292, 314, 316, 320, 326, 332, 340, 340, 348, 357, 383, 394, 397, 403, 409, 425, 426, 429, 431, 435, 443, 448, 449, 457, 475, 493, 494, 517, 547, 562, 565, 565, 570, 574, 581, 650, 662, 663, 729, 740, 759, 767, 770], "highest_longitudinal_frequency_at_gamma_cm-1": 771, "frequencies_at_zone_boundary_cm-1": {"q = (0, 0, 1/2)": [62, 62, 71, 71, 125, 125, 132, 132, 155, 155, 182, 182, 188, 188, 201, 201, 207, 207, 230, 230, 242, 242, 248, 248, 272, 272, 292, 292, 300, 300, 314, 314, 327, 327, 336, 336, 373, 373, 380, 380, 394, 394, 417, 417, 432, 432, 432, 432, 440, 440, 460, 460, 463, 463, 490, 490, 536, 536, 565, 565, 571, 571, 628, 628, 655, 655, 741, 741, 756, 756, 783, 783], "q = (1/2, 1/2, 0)": [94, 94, 97, 97, 142, 142, 148, 148, 164, 164, 171, 171, 187, 187, 201, 201, 218, 218, 233, 233, 241, 241, 244, 244, 272, 272, 275, 275, 287, 287, 300, 300, 331, 331, 335, 335, 361, 361, 383, 383, 406, 406, 413, 413, 419, 419, 432, 432, 435, 435, 463, 463, 464, 464, 476, 476, 528, 528, 569, 569, 573, 573, 591, 591, 666, 666, 688, 688, 749, 749, 763, 763], "q = (1/2, 0, 0)": [108, 108, 115, 115, 127, 127, 143, 143, 161, 161, 179, 179, 197, 197, 207, 207, 236, 236, 238, 238, 243, 243, 250, 250, 264, 264, 276, 276, 282, 282, 291, 291, 333, 333, 338, 338, 351, 351, 363, 363, 391, 391, 421, 421, 423, 423, 433, 433, 441, 441, 449, 449, 480, 480, 486, 486, 535, 535, 570, 570, 577, 577, 587, 587, 692, 692, 707, 707, 745, 745, 764, 764], "q = (0, 1/2, 1/2)": [112, 112, 112, 112, 137, 137, 137, 137, 188, 188, 188, 188, 210, 210, 210, 210, 233, 233, 233, 233, 243, 243, 243, 243, 278, 278, 278, 278, 301, 301, 301, 301, 319, 319, 319, 319, 356, 356, 356, 356, 395, 395, 395, 395, 430, 430, 430, 430, 454, 454, 454, 454, 487, 487, 487, 487, 528, 528, 528, 528, 615, 615, 615, 615, 696, 696, 696, 696, 753, 753, 753, 753], "q = (0, 1/2, 0)": [113, 113, 120, 120, 129, 129, 149, 149, 168, 168, 186, 186, 211, 211, 216, 216, 226, 226, 234, 234, 248, 248, 251, 251, 263, 263, 279, 279, 290, 290, 313, 313, 322, 322, 332, 332, 341, 341, 362, 362, 399, 399, 401, 401, 424, 424, 428, 428, 452, 452, 462, 462, 471, 471, 505, 505, 525, 525, 527, 527, 613, 613, 617, 617, 675, 675, 720, 720, 736, 736, 761, 761], "q = (1/2, 1/2, 1/2)": [113, 113, 113, 113, 152, 152, 152, 152, 168, 168, 168, 168, 180, 180, 180, 180, 217, 217, 217, 217, 251, 251, 251, 251, 271, 271, 271, 271, 288, 288, 288, 288, 342, 342, 342, 342, 376, 376, 376, 376, 406, 406, 406, 406, 420, 420, 420, 420, 449, 449, 449, 449, 471, 471, 471, 471, 550, 550, 550, 550, 580, 580, 580, 580, 681, 681, 681, 681, 755, 755, 755, 755], "q = (1/2, 0, 1/2)": [117, 117, 117, 117, 132, 132, 132, 132, 168, 168, 168, 168, 205, 205, 205, 205, 231, 231, 231, 231, 257, 257, 257, 257, 268, 268, 268, 268, 288, 288, 288, 288, 335, 335, 335, 335, 354, 354, 354, 354, 400, 400, 400, 400, 433, 433, 433, 433, 448, 448, 448, 448, 483, 483, 483, 483, 552, 552, 552, 552, 581, 581, 581, 581, 702, 702, 702, 702, 754, 754, 754, 754]}, "dispersion_cm-1": {"(ζ, 0, 0)": {"ζ = 0": [0, 0, 0, 96, 101, 120, 127, 136, 149, 159, 170, 185, 188, 198, 206, 210, 218, 222, 234, 234, 236, 242, 256, 261, 266, 272, 281, 287, 291, 305, 314, 316, 320, 326, 332, 340, 346, 348, 357, 383, 394, 397, 409, 425, 426, 429, 430, 431, 435, 443, 448, 449, 475, 493, 494, 497, 517, 547, 565, 565, 566, 570, 581, 650, 662, 663, 729, 740, 746, 759, 767, 770], "ζ = 1/4*": [72, 87, 105, 112, 118, 121, 124, 131, 142, 161, 177, 181, 196, 201, 202, 213, 214, 217, 227, 240, 241, 256, 256, 262, 267, 268, 273, 277, 291, 295, 301, 306, 322, 331, 338, 338, 343, 346, 358, 387, 389, 393, 403, 422, 424, 430, 437, 440, 442, 444, 452, 452, 482, 483, 484, 490, 529, 536, 551, 567, 571, 574, 582, 637, 669, 676, 725, 728, 742, 750, 757, 769], "ζ = 1/2": [108, 108, 115, 115, 127, 127, 143, 143, 161, 161, 179, 179, 197, 197, 207, 207, 236, 236, 238, 238, 243, 243, 250, 250, 264, 264, 276, 276, 282, 282, 291, 291, 333, 333, 338, 338, 351, 351, 363, 363, 391, 391, 421, 421, 423, 423, 433, 433, 441, 441, 449, 449, 480, 480, 486, 486, 535, 535, 570, 570, 577, 577, 587, 587, 692, 692, 707, 707, 745, 745, 764, 764]}, "(0, ζ, 0)": {"ζ = 0": [0, 0, 0, 96, 101, 120, 127, 136, 149, 159, 170, 185, 188, 197, 210, 218, 222, 223, 234, 234, 240, 242, 255, 256, 266, 272, 274, 281, 287, 291, 314, 316, 326, 331, 332, 340, 342, 348, 357, 394, 397, 403, 409, 424, 425, 426, 429, 431, 435, 443, 449, 457, 475, 493, 494, 516, 517, 547, 562, 565, 570, 574, 581, 650, 662, 663, 705, 729, 740, 760, 767, 770], "ζ = 1/4*": [60, 67, 103, 116, 121, 123, 144, 147, 152, 168, 171, 176, 191, 203, 214, 218, 220, 232, 235, 239, 243, 248, 250, 255, 269, 269, 276, 282, 293, 296, 309, 311, 318, 319, 335, 338, 345, 348, 350, 381, 392, 399, 408, 422, 422, 423, 427, 436, 444, 444, 457, 458, 473, 490, 495, 512, 512, 531, 541, 552, 577, 589, 631, 638, 652, 682, 698, 731, 741, 753, 754, 767], "ζ = 1/2": [113, 113, 120, 120, 129, 129, 149, 149, 168, 168, 186, 186, 211, 211, 216, 216, 226, 226, 234, 234, 248, 248, 251, 251, 263, 263, 279, 279, 290, 290, 313, 313, 322, 322, 332, 332, 341, 341, 362, 362, 399, 399, 401, 401, 424, 424, 428, 428, 452, 452, 462, 462, 471, 471, 505, 505, 525, 525, 527, 527, 613, 613, 617, 617, 675, 675, 720, 720, 736, 736, 761, 761]}, "(0, 0, ζ)": {"ζ = 0": [0, 0, 0, 98, 101, 120, 127, 136, 149, 170, 181, 185, 197, 198, 206, 210, 218, 222, 223, 234, 242, 250, 255, 256, 266, 266, 272, 281, 291, 314, 316, 320, 326, 332, 340, 340, 346, 348, 383, 394, 394, 403, 409, 425, 426, 429, 431, 435, 441, 448, 449, 457, 465, 475, 493, 494, 517, 562, 565, 565, 570, 574, 581, 650, 662, 663, 729, 740, 759, 767, 770, 771], "ζ = 1/4*": [34, 37, 64, 89, 102, 112, 131, 143, 155, 161, 179, 189, 195, 199, 200, 200, 216, 216, 220, 231, 240, 247, 248, 260, 264, 269, 281, 288, 294, 312, 314, 317, 326, 327, 335, 343, 358, 358, 386, 387, 390, 405, 409, 424, 427, 431, 431, 435, 440, 443, 455, 458, 464, 471, 492, 492, 523, 551, 565, 565, 570, 571, 600, 652, 652, 659, 733, 746, 750, 764, 777, 780], "ζ = 1/2": [62, 62, 71, 71, 125, 125, 132, 132, 155, 155, 182, 182, 188, 188, 201, 201, 207, 207, 230, 230, 242, 242, 248, 248, 272, 272, 292, 292, 300, 300, 314, 314, 327, 327, 336, 336, 373, 373, 380, 380, 394, 394, 417, 417, 432, 432, 432, 432, 440, 440, 460, 460, 463, 463, 490, 490, 536, 536, 565, 565, 571, 571, 628, 628, 655, 655, 741, 741, 756, 756, 783, 783]}}, "density_of_states": {"bin_width_cm-1": 40, "percent_of_modes": [0, 1, 4, 7, 7, 9, 10, 7, 8, 5, 9, 8, 3, 4, 5, 1, 2, 3, 5, 2]}, "mean_frequency_cm-1": 372, "mean_frequency_by_element_cm-1": {"Sc": 250, "Mo": 251, "O": 433}, "debye_temperature_of_the_mean_frequency_K": 713, "widest_gap_cm-1": 0, "zero_point_energy_meV_per_atom": 69.2, "vibrational_free_energy_meV_per_atom": {"50 K": 69, "100 K": 68, "200 K": 61, "298 K": 47, "600 K": -33, "1000 K": -194}, "vibrational_entropy_J_per_K_mol_atoms": {"50 K": 0.6, "100 K": 3.3, "200 K": 10.6, "298 K": 17.3, "600 K": 32.2, "1000 K": 44.3}, "isochoric_heat_capacity_J_per_K_mol_atoms": {"50 K": 1.8, "100 K": 6.7, "200 K": 14.6, "298 K": 18.8, "600 K": 23.1, "1000 K": 24.2}, "isochoric_specific_heat_at_298_K_J_per_g_K": 0.551, "mean_on_site_force_constant_N_per_m": {"Sc": 202, "Mo": 492, "O": 205}, "rms_displacement_along_one_axis_at_298_K_Å": {"Sc": 0.074, "Mo": 0.057, "O": 0.076}, "rms_displacement_along_one_axis_at_0_K_Å": {"Sc": 0.043, "Mo": 0.031, "O": 0.055}, "rms_displacement_by_axis_at_298_K_Å": {"Sc": {"a": 0.076, "b": 0.077, "c": 0.068}, "Mo": {"a": 0.056, "b": 0.056, "c": 0.057}, "O": {"a": 0.078, "b": 0.076, "c": 0.073}}}, "structure": {"cell": {"a": 4.747, "b": 5.75, "c": 10.144}, "sites": [["Sc", "4a", 0, 0, 0], ["Mo", "4c", 0, 0.3385, 0.25], ["O", "8d", 0.2041, 0.281, 0.0925], ["O", "8d", 0.2389, 0.0553, 0.3263]], "relaxed_in": "r²SCAN+U (U = 2.7 eV on Mo)", "starting_structure": "a calculated one from the Alexandria database"}, "ground_state": {"method": "r²SCAN+U", "program": "dft", "energy_above_hull_meV_per_atom": 37, "magnetic_order": "antiferromagnetic"}, "notes_on_the_results": {"notes": ["The zone's boundary is listed only where a wave doubles the cell. The softest mode there has 54% of its kinetic energy on Mo, 26% on O and 20% on Sc, and moves the atoms mostly along b. Mo moves furthest.", "The spectrum has no gap wider than 6 cm⁻¹.", "The forces are those of its calculated antiferromagnetic order at 0 K."]}, "run_times": {"this_property": ["r²SCAN+U single point, 22 runs (24 atoms, 128 k-points, spin-polarised): 89 s to 5.3 min each on 4 vCPUs, summing to 67 min.", "r²SCAN+U single point, 28 runs (spin-polarised): from 5 s (24 atoms, 128 k-points) to 11 s (96 atoms, 32 k-points) on one H100 GPU, summing to 3.5 min.", "r²SCAN+U single point, 75 runs (spin-polarised): from 85 s (48 atoms, 64 k-points) to 13 min (96 atoms, 32 k-points) on 16 vCPUs, summing to 4.3 h.", "PBEsol+U single point, 5 runs (24 atoms, spin-polarised): from 25 s (36 k-points) to 84 s (144 k-points) on 4 vCPUs (Intel Xeon), summing to 3.2 min.", "PBEsol+U search for the lowest filling of the orbitals, 2 runs (24 atoms, 12 k-points, spin-polarised, light settings): 23 to 97 s each on 4 vCPUs (Intel Xeon).", "PBEsol+U relaxation (24 atoms, 36 k-points, spin-polarised, 6 steps): 38 s on 4 vCPUs (Intel Xeon 6975P-C).", "PBEsol+U single point with band energies, 3 runs (24 atoms, 144 k-points, spin-polarised): from 76 s (bands at 10 k-points) to 2.1 min (bands at 73 k-points) on 4 vCPUs (Intel Xeon), summing to 4.7 min.", "PBEsol+U DFPT permittivity and Born charges with their ground state (24 atoms, 80 k-points, 320-point k-mesh for the field's response in a reduced basis, spin-polarised): 7.0 min on 16 vCPUs (Intel Xeon).", "phonopy, phonon spectrum and thermal properties from given force constants (24 atoms): 6 s on 4 vCPUs (AMD EPYC).", "phonopy, phonon density of states from given force constants (24 atoms): 4 s on 4 vCPUs (AMD EPYC).", "phonopy, phonon dispersion from given force constants (24 atoms): 3 s on 4 vCPUs (Intel Xeon).", "Together these used 75 vCPU-hours and 3.5 min of an H100."]}}